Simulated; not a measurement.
{"material": "amorphous Nb₀.₈Sn₀.₂O₂.₄ on GaN", "family": "amorphous insulators on GaN and silicon carbide", "design": {"channel": "GaN", "host": "Nb", "guest": "Sn", "share": 0.2, "nitrogen": 0}, "what": "one periodic stack of amorphous Nb₀.₈Sn₀.₂O₂.₄ and GaN(0001), with two interfaces", "formula": "Ga120Nb24Sn6H18N120O81", "method": "Quenched from the melt with the learned potential PET-MAD, and partly relaxed in r²SCAN with the channel's inner planes held. The barriers use this stack's line-up, HSE06 edges for the channel, and dielectric-dependent PBE0 edges for the vibrating glass. The channel is two mirrored halves, whose backs are capped with hydrogen and face each other across a gap.", "check_against_measurements": {"summary": "Barriers for holes were compared with 18 photoemission values from three groups, mostly of simple oxides on GaN. A change of insulator within one group's values was 0.63 eV off, against 1.03 eV for predicting no change, but among the metal oxides alone it was hardly better than predicting no change. Barriers for electrons failed the same check (1.6 eV off, no better than no change), and oxynitrides, the interface's own dipole and the other properties are unchecked.", "properties": {"barrier for holes": {"bar": "missed, with an error in a change of 0.63 eV, where 0.5 was allowed and predicting no change gives 1.03", "least_change_taken_as_resolved": "0.65 eV"}}, "failed": {"barrier for electrons": "an error in a change of 1.63 eV, against a bar of 0.50 and 1.60 for predicting no change"}}, "known_limit": "Against 12 measured cases on GaN and SiC, ten of this method's conduction edges were within about 0.8 eV, as often high as low. MgO's was about 3 eV too low, and that of an oxide of Al and Ti 1.5 eV too high. So a change in the barrier for electrons between insulators was no better than predicting none.", "caveats": ["By our own rule, a cell is partly crystallised if its cations' strongest Bragg peak is over half a perfect crystal's. Glassy ones have 0.15 to 0.4 of it, and some lie between.", "The hybrid's gaps of these glasses can miss those of real films by about 2 eV either way. Silica's is 9.9 eV against a measured 8.9 (Afanas'ev and Stesmans, 2000), and MgO's barriers on GaN are 2.3 eV for holes and 0.1 for electrons, against a measured 1.2 and 2.8 (Supardan and colleagues, 2019)."], "quench_ps": 13.8, "partly_crystallised": false, "strongest_bragg_peak_of_the_cations": 0.343, "barriers_ev": {"electrons": 0.818, "holes": 1.315}, "r2scan_gap_at_one_k_point_ev": 2.217, "largest_force_left_ev_angstrom": 0.097, "structure_from_learned_potential": {"lattice_angstrom": [[9.567, 5.524, 0.0], [-9.567, 5.524, 0.0], [0.0, 0.0, 49.673]], "sites_fractional": [["Ga", 0.0029, 0.5019, 0.565], ["Ga", 0.1683, 0.8354, 0.5634], ["Ga", 0.9984, 0.9993, 0.5642], ["Ga", 0.1696, 0.3343, 0.5661], ["Ga", 0.3319, 0.6651, 0.565], ["Ga", 0.3339, 0.1683, 0.5638], ["Ga", 0.5013, 0.4991, 0.566], ["Ga", 0.667, 0.8362, 0.5658], ["Ga", 0.4988, 0.0012, 0.5634], ["Ga", 0.673, 0.3356, 0.5641], ["Ga", 0.8338, 0.6664, 0.5652], ["Ga", 0.8334, 0.1674, 0.5659], ["N", 0.1675, 0.6682, 0.5518], ["N", 0.3348, 0.003, 0.5511], ["N", 0.1656, 0.1673, 0.5517], ["N", 0.3359, 0.4998, 0.5523], ["N", 0.4983, 0.8323, 0.5523], ["N", 0.5034, 0.3339, 0.5522], ["N", 0.6655, 0.6686, 0.553], ["N", 0.8334, 0.0017, 0.5523], ["N", 0.6679, 0.1664, 0.5515], ["N", 0.8385, 0.5034, 0.5512], ["N", 0.9988, 0.8327, 0.5516], ["N", 0.0017, 0.3324, 0.5528], ["Ga", 0.1666, 0.6665, 0.5126], ["Ga", 0.3337, 0.0006, 0.5121], ["Ga", 0.1663, 0.1671, 0.5126], ["Ga", 0.3338, 0.4997, 0.513], ["Ga", 0.4997, 0.8327, 0.5129], ["Ga", 0.5007, 0.3337, 0.5128], ["Ga", 0.6663, 0.6669, 0.5132], ["Ga", 0.8332, 0.0004, 0.5129], ["Ga", 0.6673, 0.1669, 0.5125], ["Ga", 0.8345, 0.5009, 0.5125], ["Ga", 0.9994, 0.8329, 0.5126], ["Ga", 0.0003, 0.3329, 0.5132], ["N", 0.0, 0.5, 0.4997], ["N", 0.1667, 0.8333, 0.4997], ["N", 0.0, 0.0, 0.4997], ["N", 0.1667, 0.3333, 0.4997], ["N", 0.3333, 0.6667, 0.4997], ["N", 0.3333, 0.1667, 0.4997], ["N", 0.5, 0.5, 0.4997], ["N", 0.6667, 0.8333, 0.4997], ["N", 0.5, 0.0, 0.4997], ["N", 0.6667, 0.3333, 0.4997], ["N", 0.8333, 0.6667, 0.4997], ["N", 0.8333, 0.1667, 0.4997], ["Ga", 0.0, 0.5, 0.4603], ["Ga", 0.1667, 0.8333, 0.4603], ["Ga", 0.0, 0.0, 0.4603], ["Ga", 0.1667, 0.3333, 0.4603], ["Ga", 0.3333, 0.6667, 0.4603], ["Ga", 0.3333, 0.1667, 0.4603], ["Ga", 0.5, 0.5, 0.4603], ["Ga", 0.6667, 0.8333, 0.4603], ["Ga", 0.5, 0.0, 0.4603], ["Ga", 0.6667, 0.3333, 0.4603], ["Ga", 0.8333, 0.6667, 0.4603], ["Ga", 0.8333, 0.1667, 0.4603], ["N", 0.1667, 0.6667, 0.4474], ["N", 0.3333, 1.0, 0.4474], ["N", 0.1667, 0.1667, 0.4474], ["N", 0.3333, 0.5, 0.4474], ["N", 0.5, 0.8333, 0.4474], ["N", 0.5, 0.3333, 0.4474], ["N", 0.6667, 0.6667, 0.4474], ["N", 0.8333, 1.0, 0.4474], ["N", 0.6667, 0.1667, 0.4474], ["N", 0.8333, 0.5, 0.4474], ["N", 0.0, 0.8333, 0.4474], ["N", 1.0, 0.3333, 0.4474], ["Ga", 0.1667, 0.6667, 0.408], ["Ga", 0.3333, 1.0, 0.408], ["Ga", 0.1667, 0.1667, 0.408], ["Ga", 0.3333, 0.5, 0.408], ["Ga", 0.5, 0.8333, 0.408], ["Ga", 0.5, 0.3333, 0.408], ["Ga", 0.6667, 0.6667, 0.408], ["Ga", 0.8333, 1.0, 0.408], ["Ga", 0.6667, 0.1667, 0.408], ["Ga", 0.8333, 0.5, 0.408], ["Ga", 0.0, 0.8333, 0.408], ["Ga", 1.0, 0.3333, 0.408], ["N", 0.0, 0.5, 0.3951], ["N", 0.1667, 0.8333, 0.3951], ["N", 0.0, 0.0, 0.3951], ["N", 0.1667, 0.3333, 0.3951], ["N", 0.3333, 0.6667, 0.3951], ["N", 0.3333, 0.1667, 0.3951], ["N", 0.5, 0.5, 0.3951], ["N", 0.6667, 0.8333, 0.3951], ["N", 0.5, 0.0, 0.3951], ["N", 0.6667, 0.3333, 0.3951], ["N", 0.8333, 0.6667, 0.3951], ["N", 0.8333, 0.1667, 0.3951], ["Ga", 0.0, 0.5, 0.3557], ["Ga", 0.1667, 0.8333, 0.3557], ["Ga", 0.0, 0.0, 0.3557], ["Ga", 0.1667, 0.3333, 0.3557], ["Ga", 0.3333, 0.6667, 0.3557], ["Ga", 0.3333, 0.1667, 0.3557], ["Ga", 0.5, 0.5, 0.3557], ["Ga", 0.6667, 0.8333, 0.3557], ["Ga", 0.5, 0.0, 0.3557], ["Ga", 0.6667, 0.3333, 0.3557], ["Ga", 0.8333, 0.6667, 0.3557], ["Ga", 0.8333, 0.1667, 0.3557], ["N", 0.1667, 0.6667, 0.3428], ["N", 0.3333, 1.0, 0.3428], ["N", 0.1667, 0.1667, 0.3428], ["N", 0.3333, 0.5, 0.3428], ["N", 0.5, 0.8333, 0.3428], ["N", 0.5, 0.3333, 0.3428], ["N", 0.6667, 0.6667, 0.3428], ["N", 0.8333, 1.0, 0.3428], ["N", 0.6667, 0.1667, 0.3428], ["N", 0.8333, 0.5, 0.3428], ["N", 0.0, 0.8333, 0.3428], ["N", 1.0, 0.3333, 0.3428], ["H", 0.3333, 1.0, 0.3223], ["H", 0.1667, 0.1667, 0.3223], ["H", 0.3333, 0.5, 0.3223], ["H", 0.5, 0.8333, 0.3223], ["H", 0.6667, 0.6667, 0.3223], ["H", 0.6667, 0.1667, 0.3223], ["H", 0.8333, 0.5, 0.3223], ["H", 0.0, 0.8333, 0.3223], ["H", 1.0, 0.3333, 0.3223], ["Ga", 0.0028, 0.5046, 0.9992], ["Ga", 0.1665, 0.834, 0.0007], ["Ga", 0.0022, 0.0065, 0.0002], ["Ga", 0.1735, 0.339, 0.0011], ["Ga", 0.338, 0.668, 0.0015], ["Ga", 0.3354, 0.1673, 0.0011], ["Ga", 0.5014, 0.499, 0.0022], ["Ga", 0.669, 0.835, 0.0009], ["Ga", 0.5024, 0.999, 0.9993], ["Ga", 0.6703, 0.3363, 0.0012], ["Ga", 0.8338, 0.6672, 0.0], ["Ga", 0.8347, 0.1689, 0.997], ["N", 0.1701, 0.6683, 0.0129], ["N", 0.3358, 0.9998, 0.0122], ["N", 0.17, 0.1702, 0.0139], ["N", 0.3369, 0.5016, 0.0146], ["N", 0.5028, 0.8351, 0.0136], ["N", 0.5016, 0.3319, 0.0138], ["N", 0.6687, 0.6683, 0.0131], ["N", 0.8352, 0.0053, 0.0125], ["N", 0.6692, 0.1678, 0.0119], ["N", 0.8372, 0.5028, 0.0136], ["N", 0.9991, 0.8373, 0.0126], ["N", 0.0015, 0.3351, 0.0109], ["Ga", 0.1669, 0.6665, 0.0522], ["Ga", 0.3341, 0.9998, 0.052], ["Ga", 0.1671, 0.1671, 0.0526], ["Ga", 0.3337, 0.5001, 0.0531], ["Ga", 0.5005, 0.8337, 0.0525], ["Ga", 0.5002, 0.3329, 0.0528], ["Ga", 0.6674, 0.6673, 0.0524], ["Ga", 0.8339, 0.0015, 0.0519], ["Ga", 0.6674, 0.1665, 0.0516], ["Ga", 0.8342, 0.5006, 0.0524], ["Ga", 0.9996, 0.834, 0.0521], ["Ga", 0.9995, 0.3332, 0.0514], ["N", 0.0, 0.5, 0.0652], ["N", 0.1667, 0.8333, 0.0652], ["N", 0.0, 0.0, 0.0652], ["N", 0.1667, 0.3333, 0.0652], ["N", 0.3333, 0.6667, 0.0652], ["N", 0.3333, 0.1667, 0.0652], ["N", 0.5, 0.5, 0.0652], ["N", 0.6667, 0.8333, 0.0652], ["N", 0.5, 0.0, 0.0652], ["N", 0.6667, 0.3333, 0.0652], ["N", 0.8333, 0.6667, 0.0652], ["N", 0.8333, 0.1667, 0.0652], ["Ga", 0.0, 0.5, 0.1046], ["Ga", 0.1667, 0.8333, 0.1046], ["Ga", 0.0, 0.0, 0.1046], ["Ga", 0.1667, 0.3333, 0.1046], ["Ga", 0.3333, 0.6667, 0.1046], ["Ga", 0.3333, 0.1667, 0.1046], ["Ga", 0.5, 0.5, 0.1046], ["Ga", 0.6667, 0.8333, 0.1046], ["Ga", 0.5, 0.0, 0.1046], ["Ga", 0.6667, 0.3333, 0.1046], ["Ga", 0.8333, 0.6667, 0.1046], ["Ga", 0.8333, 0.1667, 0.1046], ["N", 0.1667, 0.6667, 0.1175], ["N", 0.3333, 1.0, 0.1175], ["N", 0.1667, 0.1667, 0.1175], ["N", 0.3333, 0.5, 0.1175], ["N", 0.5, 0.8333, 0.1175], ["N", 0.5, 0.3333, 0.1175], ["N", 0.6667, 0.6667, 0.1175], ["N", 0.8333, 1.0, 0.1175], ["N", 0.6667, 0.1667, 0.1175], ["N", 0.8333, 0.5, 0.1175], ["N", 0.0, 0.8333, 0.1175], ["N", 1.0, 0.3333, 0.1175], ["Ga", 0.1667, 0.6667, 0.1569], ["Ga", 0.3333, 1.0, 0.1569], ["Ga", 0.1667, 0.1667, 0.1569], ["Ga", 0.3333, 0.5, 0.1569], ["Ga", 0.5, 0.8333, 0.1569], ["Ga", 0.5, 0.3333, 0.1569], ["Ga", 0.6667, 0.6667, 0.1569], ["Ga", 0.8333, 1.0, 0.1569], ["Ga", 0.6667, 0.1667, 0.1569], ["Ga", 0.8333, 0.5, 0.1569], ["Ga", 0.0, 0.8333, 0.1569], ["Ga", 1.0, 0.3333, 0.1569], ["N", 0.0, 0.5, 0.1697], ["N", 0.1667, 0.8333, 0.1697], ["N", 0.0, 0.0, 0.1697], ["N", 0.1667, 0.3333, 0.1697], ["N", 0.3333, 0.6667, 0.1697], ["N", 0.3333, 0.1667, 0.1697], ["N", 0.5, 0.5, 0.1697], ["N", 0.6667, 0.8333, 0.1697], ["N", 0.5, 0.0, 0.1697], ["N", 0.6667, 0.3333, 0.1697], ["N", 0.8333, 0.6667, 0.1697], ["N", 0.8333, 0.1667, 0.1697], ["Ga", 0.0, 0.5, 0.2091], ["Ga", 0.1667, 0.8333, 0.2091], ["Ga", 0.0, 0.0, 0.2091], ["Ga", 0.1667, 0.3333, 0.2091], ["Ga", 0.3333, 0.6667, 0.2091], ["Ga", 0.3333, 0.1667, 0.2091], ["Ga", 0.5, 0.5, 0.2091], ["Ga", 0.6667, 0.8333, 0.2091], ["Ga", 0.5, 0.0, 0.2091], ["Ga", 0.6667, 0.3333, 0.2091], ["Ga", 0.8333, 0.6667, 0.2091], ["Ga", 0.8333, 0.1667, 0.2091], ["N", 0.1667, 0.6667, 0.222], ["N", 0.3333, 1.0, 0.222], ["N", 0.1667, 0.1667, 0.222], ["N", 0.3333, 0.5, 0.222], ["N", 0.5, 0.8333, 0.222], ["N", 0.5, 0.3333, 0.222], ["N", 0.6667, 0.6667, 0.222], ["N", 0.8333, 1.0, 0.222], ["N", 0.6667, 0.1667, 0.222], ["N", 0.8333, 0.5, 0.222], ["N", 0.0, 0.8333, 0.222], ["N", 1.0, 0.3333, 0.222], ["H", 0.3333, 1.0, 0.2426], ["H", 0.1667, 0.1667, 0.2426], ["H", 0.3333, 0.5, 0.2426], ["H", 0.5, 0.8333, 0.2426], ["H", 0.6667, 0.6667, 0.2426], ["H", 0.6667, 0.1667, 0.2426], ["H", 0.8333, 0.5, 0.2426], ["H", 0.0, 0.8333, 0.2426], ["H", 1.0, 0.3333, 0.2426], ["Nb", 0.1969, 0.0162, 0.6845], ["O", 0.2226, 0.1586, 0.6479], ["O", 0.5092, 0.0541, 0.8648], ["O", 0.1826, 0.8684, 0.5998], ["O", 0.0495, 0.5466, 0.8658], ["Nb", 0.411, 0.1984, 0.7867], ["Nb", 0.6543, 0.4833, 0.9414], ["O", 0.1326, 0.7263, 0.9114], ["O", 0.3148, 0.1637, 0.9638], ["O", 0.5343, 0.2826, 0.8168], ["O", 0.3217, 0.6483, 0.8068], ["O", 0.5506, 0.3305, 0.9179], ["Sn", 0.2021, 0.2634, 0.8848], ["O", 0.2979, 0.5848, 0.9126], ["O", 0.3037, 0.6379, 0.6015], ["O", 0.4977, 0.2874, 0.7546], ["Sn", 0.8463, 0.4858, 0.8809], ["O", 0.5025, 0.3347, 0.6436], ["O", 0.5998, 0.5502, 0.8699], ["O", 0.8129, 0.1687, 0.6037], ["O", 0.3068, 0.4584, 0.6469], ["O", 0.5788, 0.7548, 0.7525], ["O", 0.7177, 0.3572, 0.5998], ["O", 0.3568, 0.0271, 0.9081], ["O", 0.1072, 0.8805, 0.8654], ["Nb", 0.1931, 0.5226, 0.6293], ["O", 0.0137, 0.3866, 0.6455], ["O", 0.8246, 0.6478, 0.9626], ["O", 0.1293, 0.8142, 0.9646], ["O", 0.4394, 0.465, 0.8251], ["O", 0.0147, 0.4828, 0.602], ["Nb", 0.3703, 0.5271, 0.9403], ["Sn", 0.248, 0.5965, 0.8749], ["Nb", 0.1469, 0.9891, 0.6194], ["O", 0.5559, 0.8347, 0.9125], ["Nb", 0.5002, 0.9022, 0.8485], ["O", 0.3194, 0.7502, 0.757], ["Sn", 0.0721, 0.7132, 0.8433], ["O", 0.5635, 0.6035, 0.9225], ["O", 0.5273, 0.8846, 0.6518], ["Nb", 0.0015, 0.6764, 0.942], ["O", 0.5029, 0.0062, 0.601], ["Nb", 0.3586, 0.8313, 0.6763], ["O", 0.7821, 0.8342, 0.8835], ["O", 0.4828, 0.921, 0.8128], ["Nb", 0.4255, 0.6495, 0.7367], ["O", 0.0654, 0.269, 0.9174], ["O", 0.6849, 0.857, 0.964], ["Nb", 0.8468, 0.0421, 0.8757], ["Nb", 0.6805, 0.5243, 0.6269], ["Nb", 0.6032, 0.7005, 0.8887], ["O", 0.2171, 0.3616, 0.9639], ["Nb", 0.1849, 0.1849, 0.9449], ["O", 0.6507, 0.1403, 0.9174], ["Nb", 0.5138, 0.3855, 0.8468], ["O", 0.0286, 0.1122, 0.8652], ["O", 0.42, 0.0384, 0.6674], ["O", 0.3684, 0.2525, 0.8671], ["O", 0.8093, 0.6485, 0.6015], ["Nb", 0.8504, 0.3433, 0.6248], ["O", 0.1118, 0.364, 0.8068], ["Nb", 0.1525, 0.9066, 0.9015], ["O", 0.4717, 0.7158, 0.865], ["Nb", 0.31, 0.8016, 0.7907], ["O", 0.7748, 0.4321, 0.6476], ["Sn", 0.5797, 0.2348, 0.6657], ["O", 0.3638, 0.6466, 0.9656], ["O", 0.2882, 0.2578, 0.7918], ["O", 0.3069, 0.1658, 0.6009], ["O", 0.818, 0.0347, 0.9154], ["O", 0.6665, 0.8744, 0.6022], ["O", 0.8517, 0.2107, 0.881], ["O", 0.0501, 0.9825, 0.7014], ["O", 0.631, 0.3402, 0.6994], ["O", 0.319, 0.3529, 0.9197], ["O", 0.5155, 0.9782, 0.9627], ["O", 0.8107, 0.5734, 0.915], ["O", 0.9065, 0.4131, 0.9128], ["O", 0.2392, 0.675, 0.6538], ["O", 0.6751, 0.6337, 0.6505], ["O", 0.3119, 0.5005, 0.7622], ["O", 0.4642, 0.5178, 0.718], ["O", 0.0004, 0.8457, 0.9232], ["Nb", 0.8891, 0.2431, 0.9219], ["O", 0.1015, 0.896, 0.6515], ["O", 0.5091, 0.4903, 0.9648], ["Nb", 0.6275, 0.9911, 0.6226], ["O", 0.674, 0.3656, 0.9646], ["O", 0.413, 0.7571, 0.7036], ["O", 0.1986, 0.3489, 0.6032], ["O", 0.1658, 0.0976, 0.9096], ["O", 0.5009, 0.469, 0.6033], ["Nb", 0.3324, 0.3243, 0.6276], ["Nb", 0.5317, 0.1732, 0.8976], ["O", 0.2301, 0.8622, 0.6956], ["O", 0.7025, 0.172, 0.6466], ["O", 0.6532, 0.3319, 0.8705], ["Nb", 0.2854, 0.4554, 0.7994], ["O", 0.0003, 0.9876, 0.6016], ["O", 0.8663, 0.6092, 0.85], ["O", 0.2859, 0.7756, 0.8562], ["O", 0.3372, 0.0045, 0.7853], ["O", 0.1283, 0.742, 0.8053], ["O", 0.2381, 0.4245, 0.8628], ["Nb", 0.6405, 0.9574, 0.9405], ["O", 0.0031, 0.5335, 0.9625], ["Sn", 0.4812, 0.3515, 0.7183], ["O", 0.6969, 0.9654, 0.85], ["O", 0.0267, 0.0668, 0.9644], ["O", 0.8219, 0.1714, 0.9588], ["O", 0.3294, 0.189, 0.701]]}, "structure_after_r2scan": {"lattice_angstrom": [[9.567, 5.524, 0.0], [-9.567, 5.524, 0.0], [0.0, 0.0, 49.673]], "sites_fractional": [["Ga", 0.0008, 0.5001, 0.5649], ["Ga", 0.1664, 0.8338, 0.5634], ["Ga", 0.9971, 0.9977, 0.564], ["Ga", 0.1678, 0.3324, 0.5659], ["Ga", 0.3302, 0.6633, 0.565], ["Ga", 0.3322, 0.1665, 0.564], ["Ga", 0.4996, 0.4974, 0.5661], ["Ga", 0.6652, 0.8343, 0.5657], ["Ga", 0.4976, 0.9994, 0.5633], ["Ga", 0.6712, 0.3338, 0.5639], ["Ga", 0.8318, 0.6643, 0.5653], ["Ga", 0.8314, 0.1653, 0.5656], ["N", 0.1659, 0.6666, 0.5518], ["N", 0.3334, 0.0015, 0.5511], ["N", 0.1644, 0.1658, 0.5517], ["N", 0.3346, 0.4982, 0.5523], ["N", 0.4967, 0.8306, 0.5522], ["N", 0.5018, 0.3324, 0.5523], ["N", 0.664, 0.6668, 0.553], ["N", 0.8318, 0.9999, 0.5523], ["N", 0.6666, 0.1647, 0.5514], ["N", 0.8368, 0.5017, 0.5512], ["N", 0.9969, 0.8308, 0.5516], ["N", 0.0002, 0.331, 0.5527], ["Ga", 0.1664, 0.6664, 0.5126], ["Ga", 0.3335, 0.0006, 0.5122], ["Ga", 0.1662, 0.167, 0.5126], ["Ga", 0.3337, 0.4996, 0.513], ["Ga", 0.4995, 0.8325, 0.5129], ["Ga", 0.5004, 0.3335, 0.5128], ["Ga", 0.6661, 0.6666, 0.5133], ["Ga", 0.833, 0.0003, 0.5129], ["Ga", 0.6671, 0.1667, 0.5124], ["Ga", 0.8344, 0.5008, 0.5125], ["Ga", 0.9991, 0.8326, 0.5126], ["Ga", 0.0002, 0.3328, 0.5132], ["N", 0.0, 0.5, 0.4997], ["N", 0.1667, 0.8333, 0.4997], ["N", 0.0, 0.0, 0.4997], ["N", 0.1667, 0.3333, 0.4997], ["N", 0.3333, 0.6667, 0.4997], ["N", 0.3333, 0.1667, 0.4997], ["N", 0.5, 0.5, 0.4997], ["N", 0.6667, 0.8333, 0.4997], ["N", 0.5, 0.0, 0.4997], ["N", 0.6667, 0.3333, 0.4997], ["N", 0.8333, 0.6667, 0.4997], ["N", 0.8333, 0.1667, 0.4997], ["Ga", 0.0, 0.5, 0.4603], ["Ga", 0.1667, 0.8333, 0.4603], ["Ga", 0.0, 0.0, 0.4603], ["Ga", 0.1667, 0.3333, 0.4603], ["Ga", 0.3333, 0.6667, 0.4603], ["Ga", 0.3333, 0.1667, 0.4603], ["Ga", 0.5, 0.5, 0.4603], ["Ga", 0.6667, 0.8333, 0.4603], ["Ga", 0.5, 0.0, 0.4603], ["Ga", 0.6667, 0.3333, 0.4603], ["Ga", 0.8333, 0.6667, 0.4603], ["Ga", 0.8333, 0.1667, 0.4603], ["N", 0.1667, 0.6667, 0.4474], ["N", 0.3333, 1.0, 0.4474], ["N", 0.1667, 0.1667, 0.4474], ["N", 0.3333, 0.5, 0.4474], ["N", 0.5, 0.8333, 0.4474], ["N", 0.5, 0.3333, 0.4474], ["N", 0.6667, 0.6667, 0.4474], ["N", 0.8333, 1.0, 0.4474], ["N", 0.6667, 0.1667, 0.4474], ["N", 0.8333, 0.5, 0.4474], ["N", 0.0, 0.8333, 0.4474], ["N", 1.0, 0.3333, 0.4474], ["Ga", 0.1667, 0.6667, 0.408], ["Ga", 0.3333, 1.0, 0.408], ["Ga", 0.1667, 0.1667, 0.408], ["Ga", 0.3333, 0.5, 0.408], ["Ga", 0.5, 0.8333, 0.408], ["Ga", 0.5, 0.3333, 0.408], ["Ga", 0.6667, 0.6667, 0.408], ["Ga", 0.8333, 1.0, 0.408], ["Ga", 0.6667, 0.1667, 0.408], ["Ga", 0.8333, 0.5, 0.408], ["Ga", 0.0, 0.8333, 0.408], ["Ga", 1.0, 0.3333, 0.408], ["N", 0.0, 0.5, 0.3951], ["N", 0.1667, 0.8333, 0.3951], ["N", 0.0, 0.0, 0.3951], ["N", 0.1667, 0.3333, 0.3951], ["N", 0.3333, 0.6667, 0.3951], ["N", 0.3333, 0.1667, 0.3951], ["N", 0.5, 0.5, 0.3951], ["N", 0.6667, 0.8333, 0.3951], ["N", 0.5, 0.0, 0.3951], ["N", 0.6667, 0.3333, 0.3951], ["N", 0.8333, 0.6667, 0.3951], ["N", 0.8333, 0.1667, 0.3951], ["Ga", 0.0, 0.5, 0.3557], ["Ga", 0.1667, 0.8333, 0.3557], ["Ga", 0.0, 0.0, 0.3557], ["Ga", 0.1667, 0.3333, 0.3557], ["Ga", 0.3333, 0.6667, 0.3557], ["Ga", 0.3333, 0.1667, 0.3557], ["Ga", 0.5, 0.5, 0.3557], ["Ga", 0.6667, 0.8333, 0.3557], ["Ga", 0.5, 0.0, 0.3557], ["Ga", 0.6667, 0.3333, 0.3557], ["Ga", 0.8333, 0.6667, 0.3557], ["Ga", 0.8333, 0.1667, 0.3557], ["N", 0.1667, 0.6667, 0.3428], ["N", 0.3333, 1.0, 0.3428], ["N", 0.1667, 0.1667, 0.3428], ["N", 0.3333, 0.5, 0.3428], ["N", 0.5, 0.8333, 0.3428], ["N", 0.5, 0.3333, 0.3428], ["N", 0.6667, 0.6667, 0.3428], ["N", 0.8333, 1.0, 0.3428], ["N", 0.6667, 0.1667, 0.3428], ["N", 0.8333, 0.5, 0.3428], ["N", 0.0, 0.8333, 0.3428], ["N", 1.0, 0.3333, 0.3428], ["H", 0.3333, 1.0, 0.3223], ["H", 0.1667, 0.1667, 0.3223], ["H", 0.3333, 0.5, 0.3223], ["H", 0.5, 0.8333, 0.3223], ["H", 0.6667, 0.6667, 0.3223], ["H", 0.6667, 0.1667, 0.3223], ["H", 0.8333, 0.5, 0.3223], ["H", 0.0, 0.8333, 0.3223], ["H", 1.0, 0.3333, 0.3223], ["Ga", 0.0005, 0.5034, 0.9989], ["Ga", 0.1645, 0.8324, 0.0005], ["Ga", 0.0001, 0.0053, 0.0004], ["Ga", 0.1717, 0.3377, 0.001], ["Ga", 0.3364, 0.6668, 0.0012], ["Ga", 0.3334, 0.1662, 0.001], ["Ga", 0.4995, 0.4981, 0.0019], ["Ga", 0.6672, 0.834, 0.0008], ["Ga", 0.5004, 0.9977, 0.9991], ["Ga", 0.6684, 0.3356, 0.0009], ["Ga", 0.8319, 0.6659, 0.9997], ["Ga", 0.8322, 0.1673, 0.9968], ["N", 0.1685, 0.667, 0.0127], ["N", 0.3338, 0.9985, 0.0121], ["N", 0.1685, 0.1694, 0.0138], ["N", 0.3355, 0.5007, 0.0145], ["N", 0.5011, 0.8338, 0.0135], ["N", 0.4998, 0.3311, 0.0136], ["N", 0.6671, 0.6672, 0.013], ["N", 0.8331, 0.0042, 0.0125], ["N", 0.6674, 0.167, 0.0117], ["N", 0.8355, 0.5019, 0.0134], ["N", 0.9975, 0.836, 0.0125], ["N", 0.9996, 0.3339, 0.0108], ["Ga", 0.1667, 0.6663, 0.0521], ["Ga", 0.3338, 0.9997, 0.0519], ["Ga", 0.1669, 0.1671, 0.0526], ["Ga", 0.3336, 0.5, 0.053], ["Ga", 0.5002, 0.8336, 0.0524], ["Ga", 0.5, 0.3328, 0.0526], ["Ga", 0.6672, 0.6671, 0.0523], ["Ga", 0.8335, 0.0014, 0.0519], ["Ga", 0.6671, 0.1664, 0.0515], ["Ga", 0.8339, 0.5006, 0.0523], ["Ga", 0.9992, 0.8337, 0.052], ["Ga", 0.9992, 0.333, 0.0513], ["N", 0.0, 0.5, 0.0652], ["N", 0.1667, 0.8333, 0.0652], ["N", 0.0, 0.0, 0.0652], ["N", 0.1667, 0.3333, 0.0652], ["N", 0.3333, 0.6667, 0.0652], ["N", 0.3333, 0.1667, 0.0652], ["N", 0.5, 0.5, 0.0652], ["N", 0.6667, 0.8333, 0.0652], ["N", 0.5, 0.0, 0.0652], ["N", 0.6667, 0.3333, 0.0652], ["N", 0.8333, 0.6667, 0.0652], ["N", 0.8333, 0.1667, 0.0652], ["Ga", 0.0, 0.5, 0.1046], ["Ga", 0.1667, 0.8333, 0.1046], ["Ga", 0.0, 0.0, 0.1046], ["Ga", 0.1667, 0.3333, 0.1046], ["Ga", 0.3333, 0.6667, 0.1046], ["Ga", 0.3333, 0.1667, 0.1046], ["Ga", 0.5, 0.5, 0.1046], ["Ga", 0.6667, 0.8333, 0.1046], ["Ga", 0.5, 0.0, 0.1046], ["Ga", 0.6667, 0.3333, 0.1046], ["Ga", 0.8333, 0.6667, 0.1046], ["Ga", 0.8333, 0.1667, 0.1046], ["N", 0.1667, 0.6667, 0.1175], ["N", 0.3333, 1.0, 0.1175], ["N", 0.1667, 0.1667, 0.1175], ["N", 0.3333, 0.5, 0.1175], ["N", 0.5, 0.8333, 0.1175], ["N", 0.5, 0.3333, 0.1175], ["N", 0.6667, 0.6667, 0.1175], ["N", 0.8333, 1.0, 0.1175], ["N", 0.6667, 0.1667, 0.1175], ["N", 0.8333, 0.5, 0.1175], ["N", 0.0, 0.8333, 0.1175], ["N", 1.0, 0.3333, 0.1175], ["Ga", 0.1667, 0.6667, 0.1569], ["Ga", 0.3333, 1.0, 0.1569], ["Ga", 0.1667, 0.1667, 0.1569], ["Ga", 0.3333, 0.5, 0.1569], ["Ga", 0.5, 0.8333, 0.1569], ["Ga", 0.5, 0.3333, 0.1569], ["Ga", 0.6667, 0.6667, 0.1569], ["Ga", 0.8333, 1.0, 0.1569], ["Ga", 0.6667, 0.1667, 0.1569], ["Ga", 0.8333, 0.5, 0.1569], ["Ga", 0.0, 0.8333, 0.1569], ["Ga", 1.0, 0.3333, 0.1569], ["N", 0.0, 0.5, 0.1697], ["N", 0.1667, 0.8333, 0.1697], ["N", 0.0, 0.0, 0.1697], ["N", 0.1667, 0.3333, 0.1697], ["N", 0.3333, 0.6667, 0.1697], ["N", 0.3333, 0.1667, 0.1697], ["N", 0.5, 0.5, 0.1697], ["N", 0.6667, 0.8333, 0.1697], ["N", 0.5, 0.0, 0.1697], ["N", 0.6667, 0.3333, 0.1697], ["N", 0.8333, 0.6667, 0.1697], ["N", 0.8333, 0.1667, 0.1697], ["Ga", 0.0, 0.5, 0.2091], ["Ga", 0.1667, 0.8333, 0.2091], ["Ga", 0.0, 0.0, 0.2091], ["Ga", 0.1667, 0.3333, 0.2091], ["Ga", 0.3333, 0.6667, 0.2091], ["Ga", 0.3333, 0.1667, 0.2091], ["Ga", 0.5, 0.5, 0.2091], ["Ga", 0.6667, 0.8333, 0.2091], ["Ga", 0.5, 0.0, 0.2091], ["Ga", 0.6667, 0.3333, 0.2091], ["Ga", 0.8333, 0.6667, 0.2091], ["Ga", 0.8333, 0.1667, 0.2091], ["N", 0.1667, 0.6667, 0.222], ["N", 0.3333, 1.0, 0.222], ["N", 0.1667, 0.1667, 0.222], ["N", 0.3333, 0.5, 0.222], ["N", 0.5, 0.8333, 0.222], ["N", 0.5, 0.3333, 0.222], ["N", 0.6667, 0.6667, 0.222], ["N", 0.8333, 1.0, 0.222], ["N", 0.6667, 0.1667, 0.222], ["N", 0.8333, 0.5, 0.222], ["N", 0.0, 0.8333, 0.222], ["N", 1.0, 0.3333, 0.222], ["H", 0.3333, 1.0, 0.2426], ["H", 0.1667, 0.1667, 0.2426], ["H", 0.3333, 0.5, 0.2426], ["H", 0.5, 0.8333, 0.2426], ["H", 0.6667, 0.6667, 0.2426], ["H", 0.6667, 0.1667, 0.2426], ["H", 0.8333, 0.5, 0.2426], ["H", 0.0, 0.8333, 0.2426], ["H", 1.0, 0.3333, 0.2426], ["Nb", 0.1822, 0.0081, 0.6846], ["O", 0.2147, 0.1553, 0.6481], ["O", 0.5015, 0.0477, 0.8645], ["O", 0.1774, 0.8651, 0.5997], ["O", 0.0377, 0.5418, 0.8653], ["Nb", 0.398, 0.1893, 0.7853], ["Nb", 0.6471, 0.4791, 0.941], ["O", 0.1251, 0.722, 0.9108], ["O", 0.3092, 0.1596, 0.9637], ["O", 0.516, 0.2748, 0.8162], ["O", 0.3018, 0.6347, 0.8053], ["O", 0.5436, 0.3263, 0.9178], ["Sn", 0.1885, 0.2565, 0.8849], ["O", 0.2902, 0.5801, 0.9124], ["O", 0.2993, 0.6332, 0.6013], ["O", 0.4908, 0.2811, 0.754], ["Sn", 0.8336, 0.4803, 0.8803], ["O", 0.4947, 0.3278, 0.6435], ["O", 0.5854, 0.5458, 0.8683], ["O", 0.8088, 0.1637, 0.6034], ["O", 0.3026, 0.4562, 0.6468], ["O", 0.5569, 0.7423, 0.7525], ["O", 0.7123, 0.351, 0.5998], ["O", 0.3472, 0.0249, 0.9071], ["O", 0.0925, 0.8728, 0.8653], ["Nb", 0.1868, 0.517, 0.6288], ["O", 0.0079, 0.3775, 0.6449], ["O", 0.8196, 0.6446, 0.9624], ["O", 0.1251, 0.8078, 0.9644], ["O", 0.4149, 0.4517, 0.8248], ["O", 0.0084, 0.4797, 0.602], ["Nb", 0.3621, 0.5216, 0.94], ["Sn", 0.2361, 0.5924, 0.8748], ["Nb", 0.143, 0.9866, 0.6193], ["O", 0.5474, 0.8283, 0.9123], ["Nb", 0.4876, 0.8945, 0.8477], ["O", 0.2998, 0.7392, 0.7562], ["Sn", 0.0595, 0.7079, 0.8427], ["O", 0.5537, 0.5952, 0.9217], ["O", 0.5123, 0.8748, 0.651], ["Nb", 0.9955, 0.6719, 0.9419], ["O", 0.5005, 0.0035, 0.6009], ["Nb", 0.3467, 0.8242, 0.6755], ["O", 0.7718, 0.8266, 0.884], ["O", 0.4677, 0.9099, 0.8121], ["Nb", 0.4084, 0.6378, 0.7352], ["O", 0.0546, 0.2633, 0.9174], ["O", 0.6774, 0.8513, 0.9638], ["Nb", 0.8342, 0.0328, 0.8752], ["Nb", 0.6755, 0.5167, 0.6268], ["Nb", 0.5917, 0.6945, 0.8882], ["O", 0.2112, 0.3569, 0.9638], ["Nb", 0.1779, 0.179, 0.945], ["O", 0.6403, 0.1335, 0.9173], ["Nb", 0.496, 0.3781, 0.8456], ["O", 0.0174, 0.1044, 0.8652], ["O", 0.4114, 0.0349, 0.6667], ["O", 0.3527, 0.246, 0.8668], ["O", 0.8045, 0.6417, 0.6015], ["Nb", 0.8449, 0.3344, 0.6243], ["O", 0.0928, 0.3504, 0.805], ["Nb", 0.1426, 0.9008, 0.9012], ["O", 0.4559, 0.7082, 0.8649], ["Nb", 0.2939, 0.7901, 0.7899], ["O", 0.7632, 0.4165, 0.648], ["Sn", 0.5748, 0.227, 0.6646], ["O", 0.3576, 0.6421, 0.9653], ["O", 0.2744, 0.249, 0.7894], ["O", 0.3034, 0.1623, 0.601], ["O", 0.808, 0.0287, 0.915], ["O", 0.6623, 0.8691, 0.6022], ["O", 0.8389, 0.2007, 0.8808], ["O", 0.033, 0.9681, 0.7013], ["O", 0.6176, 0.3254, 0.699], ["O", 0.309, 0.3469, 0.9194], ["O", 0.5083, 0.9734, 0.9626], ["O", 0.8028, 0.5689, 0.9145], ["O", 0.8948, 0.4054, 0.9115], ["O", 0.2265, 0.6683, 0.653], ["O", 0.672, 0.6242, 0.6509], ["O", 0.2859, 0.4877, 0.7601], ["O", 0.4537, 0.5078, 0.7179], ["O", 0.9936, 0.8415, 0.9237], ["Nb", 0.8778, 0.2366, 0.9215], ["O", 0.0956, 0.8915, 0.6512], ["O", 0.5033, 0.488, 0.9646], ["Nb", 0.6209, 0.9837, 0.6227], ["O", 0.6685, 0.363, 0.9644], ["O", 0.3982, 0.7464, 0.7029], ["O", 0.1924, 0.3437, 0.6032], ["O", 0.1549, 0.0917, 0.9098], ["O", 0.4963, 0.4648, 0.6034], ["Nb", 0.3262, 0.3201, 0.6276], ["Nb", 0.5238, 0.1681, 0.897], ["O", 0.2215, 0.8574, 0.6953], ["O", 0.6972, 0.1613, 0.6466], ["O", 0.6412, 0.3258, 0.8699], ["Nb", 0.2654, 0.4411, 0.7971], ["O", 0.9975, 0.9865, 0.6014], ["O", 0.8542, 0.6043, 0.8497], ["O", 0.2734, 0.7702, 0.8555], ["O", 0.325, 0.9966, 0.7841], ["O", 0.1131, 0.7366, 0.805], ["O", 0.2156, 0.4149, 0.8634], ["Nb", 0.6324, 0.951, 0.9404], ["O", 0.9949, 0.527, 0.9622], ["Sn", 0.4705, 0.3414, 0.7174], ["O", 0.6834, 0.9526, 0.8499], ["O", 0.0205, 0.062, 0.9646], ["O", 0.8137, 0.1646, 0.9585], ["O", 0.3095, 0.1807, 0.7024]]}, "definitions": "The barrier for holes is the channel's valence edge less the insulator's, and that for electrons is the insulator's conduction edge less the channel's. By our own rule, the glass's valence edge passes over one filled level for every 20 anions, which in oxides usually puts it 0.2 to 0.7 eV under the highest, and with nitrogen can put it further. Its conduction edge passes over up to as many empty levels that are spread over fewer than ten atoms.", "run_times": ["r²SCAN and HSE06 on the channel's crystal (4 atoms): 11 s on 16 vCPUs (Intel Xeon).", "melt, quench and vibrations of the glass with PET-MAD, 6 runs (102 atoms): 1,233 to 1,827 s each on 4 vCPUs (AMD EPYC, Intel Xeon).", "r²SCAN relaxation of the glass in the DFT code, 6 runs (102 atoms): 348 to 1,288 s each on 16 vCPUs (Intel Xeon).", "levels of the glass in the DFT code, once with HSE06 and twice with dielectric-dependent PBE0, 6 runs (102 atoms): 369 to 899 s each on 16 vCPUs (Intel Xeon).", "melt and quench of the insulator on the channel with PET-MAD, 10 runs (279 atoms): 1,299 to 2,410 s each on 16 vCPUs (AMD EPYC).", "r²SCAN relaxation of the stack in the DFT code, 10 runs (369 atoms): 455 to 1,884 s each on 16 vCPUs (Intel Xeon)."]}